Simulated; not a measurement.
{"formula": "C8H8CuN14O4", "space_group": "P2_1/c", "property": "relaxed structure and formation energy", "method": {"name": "r²SCAN+rVV10", "program": "dft", "known_error": "On molecular and organic crystals with hydrogen in our tests, none with a Hubbard U, it put 14 formation energies 0.1 eV per atom below their measured enthalpies, and made volumes 5% too small, on average. Its competing phases and elements may have used any of our builds. Put on one zero, their energies agreed within 0.13 meV per atom in nine of ten, but about one magnetic run in fifty ended in another state."}, "notes": ["The hull is built from a list of measured and predicted phases of these elements, in the same method. Most of those were relaxed by a learned potential and then loosely by DFT, which in a few left the potential's cell as it was.", "In our tests the cohesive energies of 22 transition metals missed by 0.4 eV per atom on average, and a compound carries its elements' errors in proportion.", "The formation energy leaves out zero-point energy, which matters with so much hydrogen, and in our tests those of compounds rich in N–H bonds lay 0.06 to 0.19 eV per atom below their measured enthalpies.", "The cohesive energy is relative to free atoms, and not to free molecules.", "An organic compound can lie far above the hull and still keep, since its bonds change only over high barriers.", "The groups are judged by their atoms' distances, and leave out bonds to metals.", "A label such as C1 counts that element's sites, in the structure's order.", "The formation energy is relative to fcc Cu, graphite, O₂ molecules, N₂ molecules and H₂ molecules.", "Our list of phases has no other structure of this formula, so none was compared.", "r²SCAN binds monovalent Cu in oxides too weakly against divalent Cu and the metal, by about 0.1 eV for each Cu atom in our test against measurement. So it makes Cu₂O unstable against CuO and Cu, though the real one is stable.", "Without a U, the gap in r²SCAN+rVV10 of a compound with moments on an open d shell can be several times too narrow.", "r²SCAN+rVV10 can choose the wrong magnetic order, or give one to a crystal that really has none."], "caution": "Some of these results are doubtful; see the notes after them.", "structure": {"cell": {"a": 6.098, "b": 13.949, "c": 8.56, "beta": 102.18}, "sites": [["Cu", "2a", 0, 0, 0], ["C", "4e", 0.0596, 0.2003, 0.9999], ["C", "4e", 0.1208, 0.6852, 0.4175], ["C", "4e", 0.238, 0.51, 0.8965], ["C", "4e", 0.3489, 0.5942, 0.3319], ["O", "4e", 0.2337, 0.0287, 0.2681], ["O", "4e", 0.2401, 0.0361, 0.5305], ["N", "4e", 0.1321, 0.1207, 0.9387], ["N", "4e", 0.172, 0.224, 0.4656], ["N", "4e", 0.1887, 0.5921, 0.4145], ["N", "4e", 0.2317, 0.7442, 0.3423], ["N", "4e", 0.2915, 0.1476, 0.864], ["N", "4e", 0.3145, 0.2403, 0.8799], ["N", "4e", 0.3753, 0.6846, 0.2886], ["H", "4e", 0.2164, 0.1074, 0.5089], ["H", "4e", 0.2426, 0.5882, 0.9115], ["H", "4e", 0.444, 0.5341, 0.3031], ["H", "4e", 0.4902, 0.7106, 0.2239]], "relaxed_in": "r²SCAN+rVV10", "before_relaxation": {"source": "a measured one from the Crystallography Open Database", "space_group": "P2_1/c", "cell": {"a": 6.276, "b": 14.093, "c": 8.649, "beta": 99.61}, "sites": [["Cu", "2a", 0, 0, 0], ["C", "4e", 0.0666, 0.1982, 0.9915], ["C", "4e", 0.1153, 0.6858, 0.4239], ["C", "4e", 0.2352, 0.5099, 0.887], ["C", "4e", 0.3374, 0.6014, 0.3294], ["O", "4e", 0.2331, 0.0249, 0.2618], ["O", "4e", 0.2377, 0.0397, 0.5192], ["N", "4e", 0.1362, 0.1177, 0.9367], ["N", "4e", 0.1775, 0.2295, 0.4541], ["N", "4e", 0.1792, 0.5948, 0.4112], ["N", "4e", 0.2211, 0.7474, 0.353], ["N", "4e", 0.2982, 0.1427, 0.8613], ["N", "4e", 0.3227, 0.2339, 0.8721], ["N", "4e", 0.3639, 0.6906, 0.295], ["H", "4e", 0.1614, 0.1709, 0.477], ["H", "4e", 0.2471, 0.5853, 0.9192], ["H", "4e", 0.4176, 0.5508, 0.3006], ["H", "4e", 0.4596, 0.7107, 0.2423]]}}, "values": {"formation_energy_eV_per_atom": -0.145, "energy_above_hull_meV_per_atom": 261, "cohesive_energy_eV_per_atom": 4.8, "band_gap_eV": 2.02, "gap_is_direct": true, "least_direct_gap_eV": 2.02, "density_g_per_cm3": 2.0, "volume_Å3_per_atom": 10.17, "magnetic_order": "antiferromagnetic", "kind_of_order_is_decided_in_this_method": false, "net_moment_μB_per_formula_unit": 0.0, "covalent_groups_of_non_metals_per_formula_unit": {"C3H2N7": 2, "CH2O2": 2}, "dimensions_of_bonding": 0, "is_polar": false, "nearest_neighbours_Å": {"O–H": 1.02, "N–H": 1.05, "C–H": 1.08, "C–O": 1.22, "N–N": 1.31, "C–N": 1.32, "Cu–N": 1.97}, "neighbours": {"Cu": "4 N (2 at 1.97 and 2 at 1.98 Å) and 2 O at 2.47 Å [CuN₄O₂ octahedron, uneven bonds, angles 79 to 101°]", "C1 and C2": "2 N at 1.32 to 1.37 Å and 1 C at 1.44 Å", "C3": "1 H at 1.10 Å and 2 O at 1.22 and 1.31 Å (O–C–O 124°)", "C4": "1 H at 1.08 Å and 2 N at 1.32 and 1.33 Å (N–C–N 108°)", "O1": "1 C at 1.22 Å and 1 Cu at 2.47 Å (C–O–Cu 132°)", "O2": "1 H at 1.02 Å and 1 C at 1.31 Å", "N1": "1 N at 1.33 Å, 1 C at 1.34 Å (N–N–C 107°) and 1 Cu at 1.98 Å", "N2 and N4": "1 C at 1.32 to 1.33 Å and 1 N at 1.35 to 1.36 Å (C–N–N 103 to 104°)", "N3": "2 C at 1.32 and 1.37 Å (105° apart) and 1 Cu at 1.97 Å", "N5 and N6": "2 N at 1.31 to 1.35 Å (108 to 111° apart)", "N7": "1 H at 1.05 Å, 1 C at 1.33 Å and 1 N at 1.36 Å (C–N–N 111°)", "H1": "1 O at 1.02 Å, facing 1 N at 1.68 Å (O–H···N 178°)", "H2 and H3": "1 C at 1.08 to 1.10 Å", "H4": "1 N at 1.05 Å, facing 1 N at 1.77 Å (N–H···N 177°)"}, "lowest_mixture_of_other_formulas": [{"formula": "N2", "space_group": "P4_2/mnm", "share_of_atoms": 0.343, "formation_energy_eV_per_atom": -0.047, "structure_is_from": "the Materials Project"}, {"formula": "NH4HCO3", "space_group": "Pccn", "share_of_atoms": 0.286, "formation_energy_eV_per_atom": -0.965, "structure_is_from": "the Materials Project"}, {"formula": "C", "share_of_atoms": 0.186}, {"formula": "NH4CH2O2N", "space_group": "Ibam", "share_of_atoms": 0.157, "formation_energy_eV_per_atom": -0.731, "structure_is_from": "the Materials Project"}, {"formula": "Cu", "share_of_atoms": 0.029}], "energy_above_that_mixture_meV_per_atom": 261}, "measured": ["The calculation began from the structure of COD 7044103 (Li et al., Dalton Trans., 2017, doi:10.1039/C7DT02179H)."], "notes_on_the_results": {"notes": ["DFT reaches this structure both by itself and after a learned potential has taken the relaxation's first steps. No distortion of lower symmetry was looked for, except any that an order of spins or orbitals brings, so the crystal may be unstable against one.", "The lowest orders that were compared lie within 1 meV per magnetic atom of each other, so in this method the crystal would order only below about 10 K, if at all, unless other pairs of spins couple more strongly.", "Its volume ends 6% smaller than in the measured structure from which it began. The calculation leaves out thermal and zero-point expansion.", "The strongest bonds, judged by their lengths, form separate CuC₈O₄N₁₄H₈ groups, and the shortest contact between those is N–H at 1.68 Å. Between atoms other than H it is O–N at 2.69 Å.", "The magnetic order is undecided, since the lowest states are too close to rank with confidence.", "The gap depends on the order: in r²SCAN+rVV10 and on the same k-points, another state, with a net moment of 1.0 μB per formula unit, has a gap that is 0.08 eV narrower.", "The band gap is direct, at the zone-boundary point k = (0.5, 0.5, −0.5). The valence bands are as high at the zone-boundary point k = (0, 0.5, 0), to within 0.01 eV. The conduction bands are as low at the zone-boundary point k = (0.5, 0, −0.5), to within 0.01 eV. Here k is in the reciprocal axes of the conventional cell."]}, "run_times": {"relaxation_and_ground_state": ["The learned potential PET-MAD, first guess at the structure, which DFT may not use (70 atoms): 27 s on 4 vCPUs (AMD EPYC).", "r²SCAN+rVV10 single point, 11 runs: from 12 s (70 atoms, 12 k-points, spin-polarised, light settings) to 41 s (140 atoms, 6 k-points, spin-polarised, light settings) on 16 vCPUs (Intel Xeon), summing to 5.2 min.", "r²SCAN+rVV10 relaxation, 5 runs (70 atoms, spin-polarised): from 24 s (12 k-points, 2 steps) to 1.9 min (72 k-points, 2 steps) on 16 vCPUs (Intel Xeon), summing to 6.3 min.", "r²SCAN+rVV10 single point with band energies, 2 runs (70 atoms, 72 k-points, spin-polarised): 2.3 min (bands at 62 k-points) and 3.1 min (bands at 66 k-points) on 16 vCPUs (Intel Xeon).", "Together these used 4.5 vCPU-hours."]}}